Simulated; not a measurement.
{"formula": "C14H22N8O12", "space_group": "P-1", "property": "Bader charges", "method": {"name": "r²SCAN+rVV10, with Bader's analysis of the density", "program": "our DFT code", "known_error": "In our tests on over 100 crystals, our DFT code's and VASP's mean charges of an element differed by 0.01 e in the median, and by about 0.3 e at most, in perchlorates, where our DFT code's match a calculation with all the electrons."}, "notes": ["Sites are numbered by element in the order of the structure's list, and are given only where an element's atoms differ by 0.05 e or more.", "A Bader charge is not an oxidation state: in a salt it's usually smaller, and in an alloy it also counts how the atoms share the space.", "Our own script averages the atoms' charges, and gives any maximum of the density on a bond between two like atoms of a non-metal or metalloid to those atoms.", "The remaining notes are on the crystal's structure and ground state.", "In a crystal of molecules, the gap in r²SCAN+rVV10 was typically 35 to 45% narrower than by G₀W₀ in our tests."], "values": {"mean_charges_e": {"C": 0.23, "H": 0.24, "O": -0.58, "N": -0.18}, "charges_of_unlike_sites_e": {"C1": 0.02, "C2": 0.51, "C3": 0.27, "C4": 0.32, "C5": -0.02, "C6": 0.02, "C7": 0.47, "H1": 0.09, "H2": 0.13, "H3": 0.1, "H4": 0.12, "H5": 0.11, "H6": 0.56, "H7": 0.16, "H8": 0.52, "H9": 0.51, "H10": 0.15, "H11": 0.18, "O1": -0.62, "O2": -0.56, "O3": -0.55, "O4": -0.56, "O5": -0.64, "O6": -0.55, "N1": -1.13, "N2": -1.37, "N3": 0.89, "N4": 0.88}, "mean_basin_volumes_Å3": {"C": 9.3, "H": 4.3, "O": 15.1, "N": 8.5}}, "structure": {"cell": {"a": 6.713, "b": 7.292, "c": 10.837, "alpha": 96.95, "beta": 103.76, "gamma": 108.95}, "sites": [["C", "2i", 0.0275, 0.2104, 0.3407], ["C", "2i", 0.0315, 0.3648, 0.2772], ["C", "2i", 0.0381, 0.1085, 0.0324], ["C", "2i", 0.0968, 0.6547, 0.8599], ["C", "2i", 0.1464, 0.2543, 0.4715], ["C", "2i", 0.263, 0.4503, 0.5382], ["C", "2i", 0.2637, 0.5986, 0.4705], ["H", "2i", 0.0014, 0.5413, 0.9021], ["H", "2i", 0.0663, 0.9427, 0.7104], ["H", "2i", 0.1003, 0.2047, 0.9698], ["H", "2i", 0.1502, 0.1364, 0.5228], ["H", "2i", 0.1657, 0.1446, 0.1248], ["H", "2i", 0.1701, 0.6709, 0.295], ["H", "2i", 0.2507, 0.6326, 0.8613], ["H", "2i", 0.2506, 0.9673, 0.9101], ["H", "2i", 0.2596, 0.8523, 0.0313], ["H", "2i", 0.3533, 0.4878, 0.6406], ["H", "2i", 0.3506, 0.7553, 0.5124], ["O", "2i", 0.2281, 0.8681, 0.2286], ["O", "2i", 0.2349, 0.2923, 0.7979], ["O", "2i", 0.4144, 0.5299, 0.1316], ["O", "2i", 0.4532, 0.0618, 0.6297], ["O", "2i", 0.4603, 0.1829, 0.9173], ["O", "2i", 0.4974, 0.143, 0.2469], ["N", "2i", 0.1544, 0.851, 0.944], ["N", "2i", 0.1527, 0.5522, 0.3436], ["N", "2i", 0.427, 0.318, 0.8601], ["N", "2i", 0.4277, 0.985, 0.2829]], "relaxed_in": "r²SCAN+rVV10", "starting_structure": "a measured one from the Crystallography Open Database"}, "ground_state": {"method": "r²SCAN+rVV10", "program": "our DFT code", "energy_above_hull_meV_per_atom": 452, "magnetic_order": "none"}, "notes_on_the_results": {"notes": ["The remaining notes are on the crystal's structure and ground state.", "Its volume ends 6% smaller than in the measured structure from which it began. The calculation leaves out thermal and zero-point expansion."]}, "run_times": {"this_property": ["Our DFT code, r²SCAN+rVV10 single point with Bader charges (56 atoms, 90 k-points): 28 s on 16 vCPUs (AMD EPYC)."]}}